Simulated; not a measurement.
{"material": "amorphous W₅₆N₃₉Zr₅", "nominal_atomic_percent": {"N": 39.0, "W": 56.0, "Zr": 5.0}, "how_its_cells_were_made": "The learned potential PET-MAD-S 1.6 cooled 6 melts of about 100 atoms (starting temperature 4100 to 4500 K) at 90 to 98 K/ps, with its pressure corrected to DFT's, to 45% of their starting temperature, and then to 300 K in a few ps. VASP, in r²SCAN at one k-point, without spin, then relaxed each glass's atoms and volume at 0 K. Springs keep nitrogen atoms from pairing while a cell is hot, so a real melt might lose that nitrogen as gas. So fast a quench leaves more disorder than a real glass has, and the composition may really crystallise or unmix.", "cell": "Number 4 of 6. One cell's values scatter about the glass's.", "atoms_in_the_cell": {"N": 40, "W": 57, "Zr": 5}, "structure": {"method": "A learned potential's quench, relaxed in r²SCAN by VASP.", "cubic_cell_side_angstrom": 11.064, "positions_angstrom": {"N": [[9.38, 7.39, 8.08], [10.1, 1.26, 5.08], [4.7, 6.39, 2.28], [0.0, 7.33, 5.3], [0.73, 6.88, 0.56], [3.42, 11.06, 7.85], [4.69, 0.55, 1.57], [2.99, 7.45, 4.09], [10.33, 7.32, 2.77], [3.7, 2.78, 2.46], [7.43, 4.49, 6.41], [0.1, 3.65, 2.19], [5.86, 4.45, 4.04], [3.51, 9.01, 6.17], [0.01, 10.09, 6.97], [9.02, 4.64, 2.98], [6.17, 3.1, 1.02], [8.73, 0.81, 7.44], [8.37, 3.35, 8.76], [1.86, 5.29, 2.61], [7.52, 7.68, 3.72], [1.84, 3.94, 9.52], [10.38, 4.77, 6.86], [2.1, 10.77, 4.19], [10.18, 1.49, 10.43], [5.62, 7.92, 9.99], [10.13, 10.06, 10.66], [8.0, 2.15, 3.31], [8.89, 7.71, 0.4], [3.17, 5.42, 0.43], [6.28, 2.06, 6.17], [3.99, 2.92, 7.39], [0.47, 1.46, 8.03], [10.4, 4.99, 9.72], [7.71, 5.18, 0.54], [8.12, 10.39, 1.64], [1.66, 9.23, 1.65], [7.33, 10.82, 4.14], [2.79, 4.62, 4.96], [10.12, 9.9, 3.95]], "W": [[9.53, 3.38, 10.41], [3.57, 8.51, 9.9], [10.23, 0.0, 8.82], [3.6, 4.9, 6.9], [10.89, 1.81, 1.33], [3.12, 5.65, 9.45], [0.76, 5.23, 8.31], [5.91, 3.8, 7.56], [10.66, 8.46, 0.99], [9.5, 10.46, 5.88], [2.69, 7.6, 7.53], [1.85, 3.26, 3.1], [1.06, 2.07, 9.89], [5.51, 6.65, 8.32], [5.6, 1.41, 10.97], [9.42, 8.06, 4.55], [1.6, 9.99, 8.21], [6.12, 9.91, 10.09], [6.25, 10.6, 2.35], [6.49, 4.19, 10.22], [4.65, 7.36, 5.7], [1.76, 6.6, 5.35], [7.05, 3.19, 4.75], [3.66, 9.89, 1.26], [8.6, 0.37, 11.06], [8.07, 3.43, 1.53], [2.01, 2.24, 7.07], [5.04, 9.55, 7.48], [1.11, 1.43, 4.84], [7.49, 1.62, 9.03], [5.27, 1.2, 7.81], [0.69, 10.62, 2.68], [4.29, 3.82, 0.84], [1.04, 7.59, 9.8], [7.58, 7.88, 7.17], [7.27, 6.85, 10.56], [3.49, 0.23, 9.79], [0.93, 4.13, 5.59], [7.61, 10.28, 8.05], [3.67, 0.94, 3.33], [5.77, 8.06, 2.62], [6.75, 9.09, 5.05], [9.15, 8.56, 9.63], [9.93, 2.87, 3.74], [4.25, 5.49, 3.96], [2.65, 1.62, 0.93], [4.85, 6.64, 0.31], [9.0, 0.34, 2.99], [1.23, 10.26, 10.89], [4.02, 9.27, 3.98], [11.01, 5.42, 3.28], [3.71, 2.92, 9.49], [3.23, 11.06, 5.9], [10.95, 8.11, 7.11], [5.63, 0.53, 5.05], [9.21, 4.82, 5.2], [6.87, 6.11, 5.28]], "Zr": [[9.96, 2.47, 6.94], [2.5, 7.17, 1.9], [8.63, 5.36, 8.14], [1.09, 4.76, 0.44], [8.44, 6.51, 2.16]]}}, "density": {"method": "The volume that VASP's r²SCAN gave after the learned potential's quench.", "known_error": "Against 31 measured amorphous metals it was 3% high on average, and its root-mean-square error in a change was 9%.", "g_per_cm3": 14.1}, "resistivity": {"method": "Calculated by the Kubo–Greenwood formula, in r²SCAN without spin, by our plane-wave PAW DFT code, at 500 eV on a shifted 3×3×3 mesh. The formula's delta function is broadened to a half-width of 0.1 eV at 1/e of its height. The conductivity is averaged over the axes. The structure is VASP's relaxed one, with no thermal motion, so the temperature enters only by the Fermi function. Spin–orbit coupling, localisation beyond the cell, and a real sample's impurities, voids and surfaces are left out.", "known_error": "It narrowly missed our bar on 93 measured amorphous metals with under 40% of Mn, Fe and Co. It was about 10% low on average, and the root-mean-square error of the logarithm was 26% (32% among films), against 53% for one constant. By a split made afterwards, the 71 that are based on transition metals give 21% against 28%, with 83% of clearly different pairs in the right order, where our bar is 85%. All ten that measure over 300 µΩ cm came out at 0.4 to 0.7 of that. Only one of the 93 held nitrogen, and none was a boride or phosphide of an early transition metal.", "cautions": ["Some of these results are doubtful; see the notes after them."], "at_300_k_microohm_cm": 325.0, "at_other_broadenings_microohm_cm": {"0.05 eV": 347.0, "0.2 eV": 269.0, "0.4 eV": 243.0}, "notes_on_the_results": {"cautions": ["In this cell, the program found no broadening at which the conductivity is level at 300 K.", "The ten checked alloys that were calculated at over 200 µΩ cm came out at 0.5 to 1.4 of their measured values, and mostly too low."]}}, "density_of_states": {"method": "Our sums over the same levels, in r²SCAN without spin, by our plane-wave PAW DFT code, each broadened by exp(−x²/s²) with s = 0.15 eV, and counting both spins.", "known_error": "It wasn't checked against measurements. A measured Sommerfeld coefficient is larger than the bare one, by the electrons' coupling to vibrations and spins.", "at_the_fermi_level_per_ev_and_atom": 0.36}, "run_times": ["r²SCAN ground state and Kubo–Greenwood sums in our DFT code (102 atoms): 214 s on 16 vCPUs (AMD EPYC)."]}